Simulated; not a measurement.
{"formula": "HfTa2Mo", "space_group": "P4/mmm", "property": "relaxed structure and formation energy", "method": {"name": "r²SCAN", "program": "dft", "known_error": "On alloys and other crystals with few anions or none in our tests, it missed measured formation enthalpies by 0.05 eV per atom and volumes by 1.5% on average. Its competing phases and elements may have used any of our builds. Put on one zero, their energies agreed within 0.13 meV per atom in nine of ten, but about one magnetic run in fifty ended in another state."}, "notes": ["A learned potential took the relaxation's first steps, and DFT finished it. No distortion of lower symmetry was looked for, except any that an order of spins or orbitals brings, so the crystal may be unstable against one.", "The values with spin–orbit coupling rest on a further run, with no atom moved. All the others leave it out.", "The hull is built from a list of measured and predicted phases of these elements, in the same method. Most of those were relaxed by a learned potential and then loosely by DFT, which in a few left the potential's cell as it was.", "In our tests the cohesive energies of 22 transition metals missed by 0.4 eV per atom on average, and a compound carries its elements' errors in proportion.", "The states at the Fermi level are averaged over about 0.1 eV.", "The formation energy is relative to hcp Hf, bcc Ta and bcc Mo.", "Our list of phases has no other structure of this formula, so none was compared."], "values": {"formation_energy_eV_per_atom": -0.027, "energy_above_hull_meV_per_atom": 91, "cohesive_energy_eV_per_atom": 7.0, "band_gap_eV": 0.0, "states_at_fermi_level_per_eV_per_atom": 1.21, "unenhanced_sommerfeld_coefficient_mJ_per_K2_per_mol_of_atoms": 2.84, "density_g_per_cm3": 14.39, "volume_Å3_per_atom": 18.36, "magnetic_order": "none", "formation_energy_with_spin_orbit_eV_per_atom": -0.033, "band_gap_with_spin_orbit_eV": 0.0, "states_at_fermi_level_with_spin_orbit_per_eV_per_atom": 1.17, "dimensions_of_bonding": 3, "is_polar": false, "nearest_neighbours_Å": {"Ta–Mo": 2.76, "Hf–Ta": 3.01}, "neighbours": {"Hf": "8 Ta at 3.01 Å, 4 Hf at 3.25 Å and 2 Mo at 3.47 Å", "Ta": "4 Mo at 2.76 Å, 4 Hf at 3.01 Å and 5 Ta (1 at 3.06 and 4 at 3.25 Å)", "Mo": "8 Ta at 2.76 Å, 4 Mo at 3.25 Å and 2 Hf at 3.47 Å"}, "lowest_mixture_of_other_formulas": [{"formula": "Ta2Mo", "space_group": "I4/mmm", "share_of_atoms": 0.75, "formation_energy_eV_per_atom": -0.158, "structure_is_from": "Alexandria"}, {"formula": "Hf", "share_of_atoms": 0.25}], "energy_above_that_mixture_meV_per_atom": 91}, "structure": {"cell": {"a": 3.251, "c": 6.946}, "sites": [["Hf", "1a", 0, 0, 0], ["Ta", "2h", 0.5, 0.5, 0.2795], ["Mo", "1b", 0, 0, 0.5]], "relaxed_in": "r²SCAN", "before_relaxation": {"source": "a calculated one from the Alexandria database", "space_group": "P4/mmm", "cell": {"a": 3.255, "c": 6.977}, "sites": [["Hf", "1a", 0, 0, 0], ["Ta", "2h", 0.5, 0.5, 0.2769], ["Mo", "1b", 0, 0, 0.5]]}}, "notes_on_the_results": {"notes": ["No lower state came from starting with parallel or opposed spins."]}, "run_times": {"relaxation_and_ground_state": ["The learned potential PET-MAD, first guess at the structure, which DFT may not use (4 atoms): 18 s on 4 vCPUs (AMD EPYC).", "r²SCAN single point, 17 runs: from 7 s (4 atoms, 432 k-points, light settings) to 30 s (8 atoms, 216 k-points, spin-polarised, light settings) on 4 vCPUs (Intel Xeon), summing to 3.8 min.", "r²SCAN relaxation (4 atoms, 512 k-points, 5 steps): 13 s on 4 vCPUs (Intel Xeon).", "r²SCAN relaxation (4 atoms, 2,800 k-points, 4 steps): 11 s on 16 vCPUs (Intel Xeon).", "r²SCAN single point with band energies (4 atoms, 576 k-points, bands at 270 k-points): 17 s on 4 vCPUs (Intel Xeon).", "r²SCAN single point with density of states (4 atoms, 2,000 k-points): 27 s on 4 vCPUs (Intel Xeon).", "r²SCAN+SOC single point with density of states (4 atoms, 2,000 k-points): 22 s on 16 vCPUs (Intel Xeon).", "Together these used 29 vCPU-minutes."]}}